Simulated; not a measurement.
{"formula": "MnRhSe2", "space_group": "Pmm2", "property": "magnetic moments under pressure", "method": {"name": "r²SCAN+rVV10, from cells of slightly less and more volume with the shape and atoms relaxed, at 0 K", "program": "dft", "known_error": "In our tests of r²SCAN on three strongly magnetic metals, the net moment's fall with pressure was within 12% of the measured one in two of them, but three times too small in YFe₂, and in 29 crystals whose d ln m/d ln V was 1 or more, another meta-GGA found no magnetic order in half, and typically differed by a factor of two in the rest."}, "notes": ["Its molecules, chains or layers are only weakly bound to one another, so the modulus, and any slope per GPa, is rough.", "The remaining notes are on the crystal's structure and ground state.", "Without a U, r²SCAN+rVV10 can turn an insulating sulfide or selenide with moments into a metal, as r²SCAN did GaV₄S₈ in our tests, though most such metals had no gap in HSE06 either.", "r²SCAN+rVV10 can give a metal moments that are too large, or that the real one lacks, and can choose the wrong order."], "structure": {"cell": {"a": 3.805, "b": 3.963, "c": 5.451}, "sites": [["Mn", "1a", 0, 0, 0], ["Rh", "1d", 0.5, 0.5, 0.0181], ["Se", "1b", 0, 0.5, 0.7356], ["Se", "1c", 0.5, 0, 0.2898]], "relaxed_in": "r²SCAN+rVV10", "starting_structure": "a calculated one from the Alexandria database"}, "values": {"log_moment_slope_with_log_volume": 0.31, "hydrostatic_bulk_modulus_GPa": 32.6}, "ground_state": {"method": "r²SCAN+rVV10", "program": "dft", "energy_above_hull_meV_per_atom": 244, "magnetic_order": "antiferromagnetic"}, "notes_on_the_results": {"notes": ["With 2% less and more volume (steps of 0.02 in ln V), and the shape and atoms relaxed, in the same magnetic order, the pressure changes by +0.71 and −0.60 GPa, which is a bulk modulus of 32.6 GPa. Each 1% of volume changes a by 0.23%, b by 0.18% and c by 0.59%.", "The integral of the spin density's size, which is 1.10 μB per atom, changes by −0.64% when squeezed and by +0.61% when stretched, so d ln m/d ln V is 0.31.", "The remaining notes are on the crystal's structure and ground state.", "The crystal's relaxation began in space group Pm with 4 atoms in the primitive cell, and ended within 0.03 Å of the higher symmetry of space group Pmm2."]}, "run_times": {"this_property": ["r²SCAN+rVV10 relaxation in a fixed cell, 6 runs (8 atoms, 540 k-points, spin-polarised): from 19 s (1 step) to 84 s (4 steps) on 16 vCPUs, summing to 4.5 min."]}}